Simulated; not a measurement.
{"formula": "CdZnTeSe", "space_group": "R3m", "property": "band gap under pressure", "method": {"name": "r²SCAN+rVV10, from cells of slightly less and more volume with the shape and atoms relaxed, at 0 K", "program": "dft", "known_error": "In our tests of r²SCAN on nine mostly stiff crystals without moments, the gap's dE/d ln V was on average 1.0 eV from the measured one and its dE/dP 7 meV per GPa, though a soft crystal's error per GPa can be many times that."}, "notes": ["The remaining notes are on the crystal's structure and ground state.", "The ground state's two gaps alone don't show whether spin–orbit coupling has inverted the bands.", "With spin–orbit coupling a gap in r²SCAN+rVV10 is usually too narrow, unless the bands are inverted, so it needn't be nearer the real one than the gap without."], "caution": "Some of these results are doubtful; see the notes after them.", "structure": {"cell": {"a": 4.278, "c": 21.39}, "sites": [["Cd", "3a", 0, 0, 0], ["Zn", "3a", 0, 0, 0.4873], ["Te", "3a", 0, 0, 0.6099], ["Se", "3a", 0, 0, 0.1226]], "relaxed_in": "r²SCAN+rVV10", "starting_structure": "a calculated one from the Alexandria database"}, "values": {"gap_slope_with_pressure_meV_per_GPa": 11.1, "gap_slope_with_log_volume_eV": -0.55, "least_direct_gap_slope_with_log_volume_eV": -0.55, "hydrostatic_bulk_modulus_GPa": 49.9}, "ground_state": {"method": "r²SCAN+rVV10", "program": "dft", "energy_above_hull_meV_per_atom": 105, "band_gap_eV": 0.35, "band_gap_with_spin_orbit_eV": 0.09, "magnetic_order": "none"}, "notes_on_the_results": {"notes": ["With 1% less and more volume (steps of 0.01 in ln V), and the shape and atoms relaxed, the pressure changes by +0.51 and −0.49 GPa, which is a bulk modulus of 49.9 GPa. Each 1% of volume changes a by 0.38% and c by 0.24%.", "The r²SCAN+rVV10 gap changes by +5 meV when squeezed and by −6 meV when stretched, so dE/d ln V is −0.55 eV and dE/dP is 11.1 meV per GPa.", "The gap stays direct, so the least direct gap has nearly the same slope.", "A slope of under 1 eV in the volume is within the method's error, so even its sign is unsure.", "Spin–orbit coupling more than halves the gap in r²SCAN+rVV10, so these values, which leave it out, may be far off.", "The remaining notes are on the crystal's structure and ground state.", "In r²SCAN+rVV10, a gap as narrow as this crystal's is often half the real one, or less."]}, "run_times": {"this_property": ["r²SCAN+rVV10 relaxation in a fixed cell, 5 runs (4 atoms, 392 k-points): from 8 s (1 step) to 14 s (4 steps) on 4 vCPUs, summing to 54 s.", "r²SCAN+rVV10 single point with band energies, 3 runs (4 atoms, bands at 39 k-points): from 5 s (242 k-points) to 7 s (196 k-points) on 4 vCPUs, summing to 18 s.", "Together these used 4.8 vCPU-minutes."]}}